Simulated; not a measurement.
{"material": "HgCd2", "space_group": "I4/mmm (139)", "method": "Plane-wave PAW DFT in our DFT code, on a perfect, fully ordered crystal, which may really be disordered, or stable only at another pressure or temperature. The main method, r²SCAN, relaxed it at 0 K within its space group, and searched its primitive cell for a lower electronic or magnetic state. Its Fermi surface is in r²SCAN, PBEsol, LAK (the meta-GGA of Lebeda, Aschebrock and Kümmel), HSE06 and r²SCAN with spin–orbit coupling, all from that structure and any moments, with no further search. Spin–orbit coupling is left out unless it's named. The interpolated bands were cut into sheets at a row of energies, for a thermal mean at 295 K, and Chambers's formula was summed over the electrons' semiclassical orbits on them, without magnetic breakdown. Except in any section on phonons, the scattering isn't calculated. Every state is assumed to have either the same mean free path λ or the same relaxation time, whose size then cancels from the weak-field Hall coefficient. In r²SCAN, PBEsol, LAK, HSE06 and r²SCAN with spin–orbit coupling the sheets are the program's coarser ones, since the run with the usual ones failed. The Hall tensors for assumed scattering in r²SCAN, PBEsol, LAK, HSE06 and r²SCAN with spin–orbit coupling, at 295 K, and any bands' parts of them, come instead from further runs, in which our own code summed the weak-field limit of Chambers's formula over the sheets' triangles, with no orbits. Those sheets were cut at the usual accuracy, though in r²SCAN, PBEsol, LAK, HSE06 and r²SCAN with spin–orbit coupling without the program's optional refinement.", "definitions": "The Hall tensor R is that of E = (R B) × J, and is negative for electrons. Its mean is a third of its trace. The Hall density is 1/|eR|, from that mean, and counts the carriers only for a single round pocket. ρλ is the resistivity times an equal path, and its mean is that of the mean conductivity. The Hall mobility is the size of the mean R over the mean resistivity, so in an anisotropic metal it mixes directions. It's left out where the anisotropy is extreme, or puts it above the mobility for every choice of axes. The ballistic conductance is per area of the named plane. x lies along a, y in the plane of a and b, and z at right angles to both.", "tests": "Our tests, as shares of a Hall tensor's largest component (or of 0.5e-10 m³/C, if that is more), for assumed scattering: in the main method, finer meshes and sheets moved about 4,000 metals' tensors at 0 K by a median 0.3%, about one in 100 by over 10%, and the worst by 56%. Our own sum over the triangles stands in for the orbits where the usual sheets failed, where ρλ differs over tenfold between directions, or where the tensors at 0 and 295 K lie very far apart. In PBEsol, VASP with BoltzTraP2 repeated 131 cells of up to 8 atoms within a median 2.5% for equal paths and 5% for equal times, though a tenth were over about 20% off, and the worst 73%. The finer settings moved the mean transverse magnetoresistance at 100 T nm by a median 0.3% of itself and up to 20%, where it's over 0.001%. HSE06's k-mesh is twice as coarse as the others', and neither it nor the phonons' meshes were tested.", "lab_check": "Our Hall coefficients missed their lab check, which was fixed beforehand for equal paths. In 15 nonmagnetic compounds at room temperature, two of them silicides and none an aluminide, the main method's differed from the measured ones by a median 59%, with one sign wrong, and 5 of 14 elements' signs were wrong too. For equal times the compounds' differed by 57%, with no sign wrong. With the phonons' own scattering they differed by 39%, with no sign wrong, in the 14 that gave a value. Most of the measurements are of films or were read off figures, and three doubtful ones were left out. Other studies of three of our worst misses, which we looked for only afterwards, differ from those used by up to tenfold and lie nearer to ours, so these figures may overstate our errors up to twofold.", "series": ["Crystals in I4/mmm with 1 Hg and 2 X in the primitive cell: Hall coefficients"], "doubts": ["Some of these results are doubtful; see the notes after them."], "with_the_phonons'_scattering": {"method": "The linearised Boltzmann equation was solved at 295 K, at each functional's own 0 K lattice and without spin–orbit coupling, with harmonic phonons and their couplings from density-functional perturbation theory. It leaves out thermal expansion, anharmonicity, defects and all other scattering. The mean free path is ρλ over the resistivity, averaged over three axes.", "doubts": ["Some of these results are doubtful; see the notes after them."], "by_method": {"r²SCAN": {"Hall_coefficient_1e-10_m3_C": {"field along a": -0.232, "field along c": -0.187, "mean": -0.217}, "resistivity_uohm_cm": {"along a": 13.9, "along c": 11.7, "mean": 13.1}, "mean_free_path_nm": 8.34, "Hall_mobility_cm2_V_s": 1.7, "cell_lengths_A": [3.979, 3.979, 8.64]}, "PBEsol": {"Hall_coefficient_1e-10_m3_C": {"field along a": 0.268, "field along c": -0.301, "mean": 0.078}, "resistivity_uohm_cm": {"along a": 11.8, "along c": 10.2, "mean": 11.2}, "mean_free_path_nm": 9.43, "Hall_mobility_cm2_V_s": 0.7, "cell_lengths_A": [3.888, 3.888, 8.627]}, "RPBE": {"Hall_coefficient_1e-10_m3_C": {"field along a": -0.76, "field along c": -0.509, "mean": -0.676}, "resistivity_uohm_cm": {"along a": 26.0, "along c": 17.5, "mean": 22.4}, "mean_free_path_nm": 5.08, "Hall_mobility_cm2_V_s": 3.0, "cell_lengths_A": [4.152, 4.152, 8.946]}}, "the_resistivity's_lab_check": "This method missed its lab check. At room temperature the main method differed from the measured phonon-limited resistivities of 10 compounds by a factor of 1.6 on average (7 too low). Studies of one compound can differ by 70%. It differed from 16 less certain values, most of which include defects' resistance, by a factor of 1.9 on average (15 too low).", "notes_on_the_results": {"doubts": ["With the phonons' scattering, the methods disagree on the mean Hall coefficient's sign.", "In RPBE the program warned that its phonons hadn't converged with their meshes."]}}, "Hall_coefficient_at_295_K_for_assumed_scattering_1e-10_m3_C": {"r²SCAN": {"equal_mean_free_paths": {"field along a": 0.81, "field along c": -0.186, "mean": 0.478}, "equal_relaxation_times": {"field along a": -0.244, "field along c": -0.665, "mean": -0.384}}, "PBEsol": {"equal_mean_free_paths": {"field along a": 0.667, "field along c": -0.242, "mean": 0.364}, "equal_relaxation_times": {"field along a": -0.298, "field along c": -0.702, "mean": -0.433}}, "LAK": {"equal_mean_free_paths": {"field along a": 0.88, "field along c": -0.296, "mean": 0.488}, "equal_relaxation_times": {"field along a": -0.271, "field along c": -0.815, "mean": -0.452}}, "HSE06": {"equal_mean_free_paths": {"field along a": 0.883, "field along c": -0.198, "mean": 0.523}, "equal_relaxation_times": {"field along a": -0.163, "field along c": -0.688, "mean": -0.338}}, "r²SCAN with spin–orbit coupling": {"equal_mean_free_paths": {"field along a": 1.28, "field along c": -0.05, "mean": 0.835}, "equal_relaxation_times": {"field along a": -0.545, "field along c": -1.17, "mean": -0.752}}}, "its_mean_for_equal_paths": {"sign": "All 5 methods with a value have it positive, though they share that assumption.", "range_across_methods_1e-10_m3_C": 0.471, "as_percent_of_their_mean_size": 88.0, "equal_times_give_the_opposite_sign_in": ["r²SCAN", "PBEsol", "LAK", "HSE06", "r²SCAN with spin–orbit coupling"]}, "by_band_in_r²SCAN_for_equal_paths": {"about": "The bands near the Fermi level, upwards in energy, but for those with next to no part. Two that a screw axis sticks together on a face of the zone count as one.", "bands": [{"percent_of_the_conductivity": 9.5, "part_of_the_mean_Hall_coefficient_1e-10_m3_C": 0.528}, {"percent_of_the_conductivity": 42.2, "part_of_the_mean_Hall_coefficient_1e-10_m3_C": 2.32}, {"percent_of_the_conductivity": 42.1, "part_of_the_mean_Hall_coefficient_1e-10_m3_C": -1.51}, {"percent_of_the_conductivity": 6.2, "part_of_the_mean_Hall_coefficient_1e-10_m3_C": -0.858}]}, "magnetoresistance": {"about": "The rise of the resistivity in a field, in % and to no finer than 0.001, for equal paths. It depends only on the field times the path. A mean is over fields and currents along x, y and z. These values have no lab check.", "transverse_mean": {"r²SCAN": {"100 T nm": 2.2, "1000 T nm": 46.0}, "PBEsol": {"100 T nm": 2.2, "1000 T nm": 46.0}, "LAK": {"100 T nm": 2.3, "1000 T nm": 46.0}, "HSE06": {"100 T nm": 2.3, "1000 T nm": 46.0}, "r²SCAN with spin–orbit coupling": {"100 T nm": 2.0, "1000 T nm": 43.0}}, "longitudinal_mean": {"r²SCAN": {"100 T nm": 1.6, "1000 T nm": 24.0}, "PBEsol": {"100 T nm": 1.6, "1000 T nm": 25.0}, "LAK": {"100 T nm": 1.6, "1000 T nm": 24.0}, "HSE06": {"100 T nm": 1.7, "1000 T nm": 24.0}, "r²SCAN with spin–orbit coupling": {"100 T nm": 1.4, "1000 T nm": 21.0}}, "in_r²SCAN_at_100_T_nm": {"field along x": {"current along x": 1.5, "current along y": 2.1, "current along z": 3.0}, "field along y": {"current along x": 2.1, "current along y": 1.5, "current along z": 3.0}, "field along z": {"current along x": 1.6, "current along y": 1.6, "current along z": 1.8}}}, "Fermi_surface": {"r²SCAN": {"rho_lambda_1e-16_ohm_m2": {"along a": 11.0, "along c": 10.7, "mean": 10.9}, "mean_speed_1e5_m_s": 14.2, "ballistic_conductance_1e15_S_m2": {"(001)": 0.675, "(100)": 0.66, "(110)": 0.671, "(101)": 0.687, "(111)": 0.688}}, "PBEsol": {"rho_lambda_1e-16_ohm_m2": {"along a": 10.8, "along c": 10.3, "mean": 10.6}, "mean_speed_1e5_m_s": 13.9, "ballistic_conductance_1e15_S_m2": {"(001)": 0.701, "(100)": 0.678, "(110)": 0.688, "(101)": 0.706, "(111)": 0.707}}, "LAK": {"rho_lambda_1e-16_ohm_m2": {"along a": 11.1, "along c": 11.1, "mean": 11.1}, "mean_speed_1e5_m_s": 14.0, "ballistic_conductance_1e15_S_m2": {"(001)": 0.658, "(100)": 0.653, "(110)": 0.666, "(101)": 0.677, "(111)": 0.681}}, "HSE06": {"rho_lambda_1e-16_ohm_m2": {"along a": 10.6, "along c": 11.1, "mean": 10.8}, "mean_speed_1e5_m_s": 15.4, "ballistic_conductance_1e15_S_m2": {"(001)": 0.662, "(100)": 0.679, "(110)": 0.691, "(101)": 0.7, "(111)": 0.706}}, "r²SCAN with spin–orbit coupling": {"rho_lambda_1e-16_ohm_m2": {"along a": 11.7, "along c": 11.9, "mean": 11.8}, "mean_speed_1e5_m_s": 13.5, "ballistic_conductance_1e15_S_m2": {"(001)": 0.609, "(100)": 0.615, "(110)": 0.629, "(101)": 0.643, "(111)": 0.645}}}, "at_0_K": {"Hall_coefficient_1e-10_m3_C": {"r²SCAN": {"equal_mean_free_paths": {"field along a": 0.808, "field along c": -0.191, "mean": 0.475}, "equal_relaxation_times": {"field along a": -0.237, "field along c": -0.663, "mean": -0.379}}}, "largest_change_of_a_component_with_finer_meshes_and_sheets_in_r²SCAN": {"equal_mean_free_paths": {"1e-10_m3_C": 0.002, "percent_of_the_largest_component": 0.2}, "equal_relaxation_times": {"1e-10_m3_C": 0.002, "percent_of_the_largest_component": 0.3}}}, "copper_calculated_likewise": {"Hall_coefficient_at_295_K_1e-10_m3_C": {"with_the_phonons'_scattering": {"r²SCAN": -0.399, "PBEsol": -0.389, "RPBE": -0.477}, "equal_mean_free_paths": {"r²SCAN": -0.357, "PBEsol": -0.358, "LAK": -0.35, "HSE06": -0.375}, "equal_relaxation_times": {"r²SCAN": -0.452, "PBEsol": -0.453, "LAK": -0.444, "HSE06": -0.472}}, "transverse_magnetoresistance_at_100_T_nm_percent": {"r²SCAN": 0.027, "PBEsol": 0.027, "LAK": 0.027, "HSE06": 0.028}}, "structure_in_r²SCAN": {"conventional_cell": {"lengths_A": [3.9791, 3.9791, 8.6399], "angles_deg": [90.0, 90.0, 90.0]}, "primitive_vectors_A": [[-1.9895, 1.9895, 4.3199], [1.9895, -1.9895, 4.3199], [1.9895, 1.9895, -4.3199]], "fractional_sites": [["Hg", 0.0, 0.0, 0.0], ["Cd", 0.3338, 0.3338, 0.0], ["Cd", 0.6662, 0.6662, 0.0]]}, "notes_on_the_results": {"doubts": ["The mean Hall coefficient's sign depends on the scattering: r²SCAN's for equal paths is the opposite of that for equal times and the phonons' own scattering in r²SCAN and RPBE, and so may be wrong.", "In r²SCAN its bands' parts of the mean Hall coefficient for equal paths nearly cancel, so unequal scattering could change even its sign."]}, "run_times": ["r²SCAN relaxation of the crystal, with a search for lower electronic states, in our DFT code (3 atoms): 303 s on 32 vCPUs (AMD EPYC 9755).", "r²SCAN Fermi sheets at 295 K, with their orbits in a magnetic field, in our DFT code, in which at least one calculation stopped for want of memory: 62 s on 16 vCPUs (Intel Xeon).", "r²SCAN Fermi sheets at 295 K, with their orbits in a magnetic field, in our DFT code (3 atoms): 58 s on 16 vCPUs (Intel Xeon).", "r²SCAN Fermi sheets at 0 K, with their orbits in a magnetic field, in our DFT code, 2 runs (3 atoms): 69 to 134 s each on 16 vCPUs (Intel Xeon).", "PBEsol Fermi sheets at 295 K, with their orbits in a magnetic field, in our DFT code, in which at least one calculation stopped for want of memory: 55 s on 16 vCPUs (AMD EPYC 9755).", "PBEsol Fermi sheets at 295 K, with their orbits in a magnetic field, in our DFT code (3 atoms): 121 s on 16 vCPUs (Intel Xeon).", "LAK Fermi sheets at 295 K, with their orbits in a magnetic field, in our DFT code, in which at least one calculation stopped for want of memory: 32 s on 16 vCPUs (AMD EPYC).", "LAK Fermi sheets at 295 K, with their orbits in a magnetic field, in our DFT code (3 atoms): 59 s on 16 vCPUs (Intel Xeon).", "HSE06 Fermi sheets at 295 K, with their orbits in a magnetic field, in our DFT code, in which at least one calculation stopped for want of memory: 117 s on 16 vCPUs (Intel Xeon).", "HSE06 Fermi sheets at 295 K, with their orbits in a magnetic field, in our DFT code (3 atoms): 70 s on 16 vCPUs (Intel Xeon).", "r²SCAN with spin–orbit coupling Fermi sheets at 295 K, with their orbits in a magnetic field, in our DFT code, in which at least one calculation stopped for want of memory: 172 s on 16 vCPUs (Intel Xeon).", "r²SCAN with spin–orbit coupling Fermi sheets at 295 K, with their orbits in a magnetic field, in our DFT code (3 atoms): 94 s on 16 vCPUs (Intel Xeon).", "r²SCAN phonons and their Hall coefficient, in our DFT code (3 atoms): 897 s on 32 vCPUs (AMD EPYC).", "PBEsol relaxation of the crystal, with a search for lower electronic states, in our DFT code (3 atoms): 165 s on 32 vCPUs (AMD EPYC 9755).", "PBEsol phonons and their Hall coefficient, in our DFT code (3 atoms): 938 s on 32 vCPUs (AMD EPYC).", "RPBE relaxation of the crystal, with a search for lower electronic states, in our DFT code (3 atoms): 234 s on 32 vCPUs (AMD EPYC 9755).", "RPBE phonons and their Hall coefficient, in our DFT code (3 atoms): 1,002 s on 32 vCPUs (Intel Xeon).", "r²SCAN Fermi sheets at 295 K, for the sum over their triangles, in our DFT code (3 atoms): 90 s on 16 vCPUs (Intel Xeon).", "PBEsol Fermi sheets at 295 K, for the sum over their triangles, in our DFT code (3 atoms): 44 s on 16 vCPUs (AMD EPYC).", "LAK Fermi sheets at 295 K, for the sum over their triangles, in our DFT code (3 atoms): 102 s on 16 vCPUs (Intel Xeon).", "HSE06 Fermi sheets at 295 K, for the sum over their triangles, in our DFT code (3 atoms): 67 s on 16 vCPUs (Intel Xeon).", "r²SCAN with spin–orbit coupling Fermi sheets at 295 K, for the sum over their triangles, in our DFT code (3 atoms): 117 s on 16 vCPUs (Intel Xeon)."]}